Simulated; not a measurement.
{"property": "adsorption energy", "adsorbate": "H2", "adsorbate_name": "hydrogen", "adsorbate_formula": "H2", "surface": "a free monolayer of WS₂", "series": ["Adsorption of light diatomic gases on a free monolayer of WS₂, changing the molecule", "Adsorption of H2 on layered materials, changing the material"], "definition": "The energy of the slab with one adsorbate, less those of the relaxed clean slab and the free adsorbate, so that a negative one means binding. It has no zero-point, thermal or spin–orbit term.", "method": "Plane-wave PAW DFT, with a dipole correction and Gaussian smearing of 0.01 eV, extrapolated to none. r²SCAN+rVV10 relaxed the slabs at a cutoff of 570 eV with a shifted 2×2 mesh. rev-vdW-DF2, RPBE-D3, HSE06-D3 and ωB97M-V are self-consistent single points on those structures, at 510 eV (570 for ωB97M-V). D3 is the dftd3 library's, with zero damping for RPBE and Becke–Johnson damping for HSE06. The free adsorbate is in a box, at Γ. The DFT code's cutoffs are the middle of a smooth edge, and its single points have its search for lower electronic states. The slab's runs have no spin, and that with the adsorbate was tested for a magnetic state.", "slab": "The sheet has the bulk crystal's lattice, and one atom is held so that it can't drift. Its cell has 32 S and 16 W, and one adsorbate on one side, which is 0.72 per nm².", "search": "The learned potential PET-MAD with D3 proposed poses from 80 starts and 24 further moves. DFT took a few steps in 4 trials, and went on to relax 4. The search was for the whole molecule, and didn't look for its reactions, whose products may lie much lower. Starts were put in contact, so a barrier may lie between the gas and a structure here.", "known_errors": "Against 9 measured energies of hydrocarbons, N₂ and CO on graphite or graphene, r²SCAN+rVV10 passed our check. It missed them by 0.01 eV on average (3% of their mean), and changes between like cases by 0.02 eV (7%). The other methods' errors in the energies were 6% in rev-vdW-DF2 and 6% in RPBE-D3. No other layered crystal was checked, so this case counts as unchecked. In 76 adsorptions of molecules on silicon and, less often, its oxide and nitride, mostly weak ones, the mean differences from our values corrected to CCSD(T) were 8% (0.05 eV) for r²SCAN+rVV10, 10% for rev-vdW-DF2, 12% for ωB97M-V, 15% for RPBE-D3 and 17% for HSE06-D3. In 70 random cases, two searches that were at least as thorough as this one differed by over 0.05 eV in five (by up to 1.2 eV, or about 50%), and in a sixth only one of them found a minimum with the molecule whole. So a lower structure is missed in a few per cent or more. In 25 cases, 1.3 to 2 times the area moved the energy by 0.02 eV on average (1%), and 0.19 at most. In 27 cases on nine crystalline faces, a slab half as thick again moved it by 0.01 eV on average (1%) and 0.08 at most, but on rutile TiO₂(110) the thickness moved it by up to 0.3 eV (12%).", "adsorption_energy_eV": {"r²SCAN+rVV10": -0.03, "rev-vdW-DF2": -0.04, "RPBE-D3": -0.06, "HSE06-D3": -0.07, "ωB97M-V": -0.05}, "agreement": "The 5 functionals agree on the sign. They span 0.04 eV, where r²SCAN+rVV10's value is nearly zero.", "in_r²SCAN+rVV10": {"geometry": {"about": "A bond here is a distance within 0.4 Å of the sum of two covalent radii, or 0.3 Å with H.", "binding": "No atom of it is within bonding distance of the surface, and it has no ordinary hydrogen bond.", "pair_that_comes_nearest_to_a_bond_ang": {"adsorbate H to surface S": 3.39}, "height_of_its_lowest_H_over_the_outermost_S_ang": 2.87, "its_most_changed_bonds_free_and_adsorbed_ang": {"H–H": [[0.741, 0.743]]}, "largest_move_in_the_slab_but_for_H_ang": {"W": 0.0}, "shortest_distance_to_its_periodic_images_ang": 12.65}, "parts_of_the_energy_eV": {"straining_the_slab": 0.0, "straining_the_adsorbate": 0.0, "joining_the_two_in_those_shapes": -0.03}, "rVV10's_term_within_the_whole_eV": -0.03, "bader_charges_e": {"net_on_the_adsorbate's_atoms": 0.0}, "dipole_of_the_free_adsorbate_debye": 0.0, "shift_of_the_vacuum_level_on_adsorption_eV": -0.01, "vibrations": {"about": "Harmonic and unscaled. The slab is fixed. Modes against the surface are rough, and those under 100 cm⁻¹ aren't listed.", "free_per_cm": [4434], "adsorbed_per_cm": [4407], "change_of_zero_point_energy_on_adsorption_eV": 0.02}, "structure": {"about": "In Å, from the slab's nearest atom, with z along the outward normal.", "cell_ang": [[12.682, 0.0, 0.0], [-6.341, 10.983, 0.0], [0.0, 0.0, 20.0]], "adsorbate": ["H -0.04 -1.74 3.61", "H -0.05 -1.80 2.87"], "nearest_atoms_of_the_slab": ["S 0.00 0.00 0.00", "S -1.58 -2.75 0.00", "S 1.59 -2.75 0.00", "W 0.00 -1.83 -1.56", "S -3.17 0.00 0.00", "S 3.17 0.00 0.00", "S 0.00 -5.49 0.00", "W -1.58 0.91 -1.56", "W -3.17 -1.83 -1.56", "W 1.59 0.91 -1.56"]}}, "orbital_levels_from_the_vacuum_eV": {"about": "A thin slab's edges differ from a thick crystal's, and may be those of either face. An empty level within 1.2 eV of the vacuum is left out.", "r²SCAN+rVV10": {"clean_slab_over_the_whole_zone": {"highest_filled": -5.95, "lowest_empty": -3.98}, "free_adsorbate": {"highest_filled": -10.78}, "clean_slab_on_the_mesh": {"highest_filled": -6.01, "lowest_empty": -3.9}, "with_the_adsorbate_on_the_mesh": {"highest_filled": -6.0, "lowest_empty": -3.89, "shares_of_those_on_the_adsorbate": [0.0, 0.0]}}, "HSE06": {"clean_slab_over_the_whole_zone": {"highest_filled": -6.12, "lowest_empty": -3.79}, "free_adsorbate": {"highest_filled": -11.59}, "clean_slab_on_the_mesh": {"highest_filled": -6.19, "lowest_empty": -3.69}, "with_the_adsorbate_on_the_mesh": {"highest_filled": -6.19, "lowest_empty": -3.69, "shares_of_those_on_the_adsorbate": [0.0, 0.0]}}}, "runs_below": "They are those on the slab with its adsorbate, and any that ran out of memory. The references' had like inputs, and are left out with their warnings. The first steps were stopped after six on purpose, which the DFT code can call a failure.", "run_times": ["search for poses with the learned potential PET-MAD-S 1.6.0 and D3 (50 atoms): 191 s on 16 vCPUs (AMD EPYC).", "r²SCAN+rVV10 first steps from several poses in the DFT code (50 atoms): 675 s on 8 vCPUs (Intel Xeon).", "r²SCAN+rVV10 relaxation, 4 runs (50 atoms): 28 to 60 s each on 8 vCPUs (AMD EPYC, Intel Xeon).", "r²SCAN+rVV10 forces at displaced structures, for vibrations, in the DFT code (50 atoms): 318 s on 8 vCPUs (AMD EPYC).", "r²SCAN+rVV10 single point, 2 runs (50 atoms): 200 to 242 s each on 8 vCPUs (AMD EPYC).", "rev-vdW-DF2 and RPBE single points (50 atoms): 121 s on 8 vCPUs (Intel Xeon).", "HSE06 single point (50 atoms): 1,045 s on 8 vCPUs (Intel Xeon).", "run in the DFT code that needed more memory: 4,594 s on 8 vCPUs (Intel Xeon).", "ωB97M-V single point (50 atoms): 1,074 s on 16 vCPUs (AMD EPYC)."]}